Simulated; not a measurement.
{"material": "amorphous Si₅₈Al₄₂ oxynitride with 47% N", "nominal_atomic_percent": {"Al": 17.15, "N": 27.81, "O": 31.36, "Si": 23.68}, "how_its_cells_were_made": "The learned potential PET-MAD-S 1.6 cooled 6 melts of about 100 atoms (starting temperature 3800 to 4300 K) at 85 to 94 K/ps, with its pressure corrected to DFT's, to 45% of their starting temperature, and then to 300 K in a few ps. VASP, in r²SCAN+rVV10 without spin, then relaxed each glass's atoms and volume at 0 K. Springs kept the hot anions from pairing. So fast a quench leaves more disorder than a real glass has, and the composition may really crystallise or unmix.", "cell": "Number 3 of 6. One cell's values scatter about the glass's.", "atoms_in_the_cell": {"Al": 17, "N": 29, "O": 32, "Si": 25}, "structure": {"method": "A learned potential's quench, last relaxed in r²SCAN+rVV10 by our DFT code.", "cubic_cell_side_angstrom": 10.525, "positions_angstrom": {"Al": [[4.87, 0.02, 9.06], [8.2, 5.76, 8.8], [0.51, 6.84, 10.04], [6.56, 5.33, 6.89], [3.02, 8.13, 1.37], [5.04, 0.89, 1.13], [7.9, 9.95, 3.89], [3.43, 7.64, 9.39], [10.08, 8.28, 5.54], [7.13, 9.16, 0.55], [5.24, 3.31, 9.92], [9.48, 5.65, 5.95], [2.75, 9.22, 6.86], [4.67, 9.47, 3.74], [2.07, 6.37, 6.62], [7.22, 7.11, 4.28], [10.26, 8.59, 2.48]], "N": [[1.96, 3.08, 9.21], [6.73, 3.84, 3.68], [4.2, 1.6, 10.06], [0.15, 5.27, 0.52], [2.8, 9.1, 10.41], [2.96, 1.12, 5.37], [4.27, 0.39, 2.74], [2.83, 4.72, 1.34], [9.48, 9.27, 7.09], [5.78, 6.58, 5.49], [0.23, 8.68, 9.68], [7.73, 9.93, 2.06], [2.95, 6.74, 5.04], [6.39, 8.78, 4.21], [1.12, 2.36, 1.41], [8.39, 1.48, 7.7], [5.57, 1.0, 7.46], [3.19, 0.22, 7.9], [6.55, 6.35, 8.41], [6.37, 3.54, 6.48], [5.54, 4.31, 1.01], [6.59, 1.86, 1.55], [6.89, 2.89, 9.14], [4.37, 9.46, 5.74], [9.64, 3.03, 9.95], [0.61, 9.97, 1.59], [8.44, 3.86, 1.9], [1.51, 9.22, 5.41], [1.2, 0.82, 9.74]], "O": [[9.34, 1.42, 2.37], [8.61, 7.08, 5.33], [3.19, 2.82, 3.21], [6.73, 8.7, 7.0], [0.74, 7.55, 3.59], [8.44, 5.04, 7.21], [4.67, 6.09, 2.96], [3.25, 8.49, 3.11], [2.79, 7.69, 7.65], [9.34, 7.54, 1.4], [8.14, 0.45, 5.29], [5.0, 8.57, 8.84], [1.01, 1.0, 3.73], [4.25, 4.45, 9.02], [6.73, 7.5, 0.94], [9.45, 9.1, 4.01], [8.19, 5.49, 0.07], [9.33, 4.54, 4.62], [8.42, 0.77, 10.41], [4.39, 4.38, 4.95], [7.79, 8.7, 9.32], [5.76, 10.14, 0.08], [2.14, 6.1, 9.41], [9.58, 6.85, 8.75], [1.53, 7.16, 1.32], [2.34, 4.81, 7.21], [1.07, 4.62, 2.98], [7.82, 6.12, 2.91], [0.14, 0.94, 6.19], [4.12, 6.9, 0.58], [0.36, 6.69, 6.25], [5.19, 1.87, 4.72]], "Si": [[0.75, 2.42, 10.22], [3.79, 1.51, 3.9], [9.47, 8.55, 8.62], [4.24, 0.64, 6.5], [1.21, 9.8, 10.48], [8.04, 0.94, 1.5], [2.66, 4.59, 8.77], [4.36, 5.46, 1.43], [2.12, 7.99, 4.27], [6.76, 2.23, 7.52], [1.35, 5.57, 1.65], [5.74, 8.41, 5.79], [9.13, 0.4, 6.59], [4.37, 5.94, 4.57], [6.66, 3.46, 1.96], [2.09, 3.47, 2.28], [5.71, 3.4, 4.97], [1.34, 0.47, 5.21], [8.01, 6.67, 1.31], [0.39, 1.01, 2.24], [6.48, 7.99, 8.44], [9.35, 4.28, 0.55], [2.7, 1.45, 9.15], [8.29, 4.46, 3.45], [8.37, 2.02, 9.33]]}}, "density": {"method": "The volume that VASP's r²SCAN+rVV10 gave after the learned potential's quench.", "known_error": "It was 4% from the measured density (root mean square) in 45 oxide glasses and dense films.", "g_per_cm3": 2.96}, "thermal_conductivity": {"method": "Calculated by the harmonic theory of Allen and Feldman, in r²SCAN+rVV10 without spin, by our plane-wave PAW DFT code. That relaxed the cell's atoms again at its volume, to 0.003 eV/Å, and found its force constants by perturbation theory, at 500 eV and Γ. They were interpolated to 4×4×4 wavevectors, with the long-ranged forces of the Born charges. A mode's diffusivity sums its couplings to the others by the heat flux, and we gave that sum's delta function a Gaussian's standard deviation of 1.6 meV, which is four spacings of the lower half of the modes. The modes have Bose–Einstein statistics, and the structure is frozen at every temperature. Anharmonicity, the long free paths of sound waves, any electrons' heat and a film's interfaces are left out.", "known_error": "It usually reads low, and it failed its check on films. For about 55 bulk oxide glasses at room temperature, it gave a median 0.8 of the measured value, and 0.65 to 1.1 for eight in ten. About a quarter of those were measured as diffusivities, which we multiplied by our own heat capacities. For 19 oxide and nitride films the median was 0.8 too, but that range was 0.5 to 1.6, and it predicted the changes between one laboratory's films no better than assuming none. In–Zn and In–Ga–Zn oxides read 0.45 to 0.75, and no oxide of Hf or Zr could be checked. Other temperatures are nearly unchecked, and the cold values can be much lower still, as Si₃N₄'s was at 100 K.", "cautions": ["Some of these results are doubtful; see the notes after them."], "at_300_k_w_per_m_k": 1.31, "along_x_y_and_z_at_300_k_w_per_m_k": [1.26, 1.24, 1.44], "by_temperature_w_per_m_k": {"100 K": 0.504, "150 K": 0.799, "200 K": 1.02, "250 K": 1.19, "300 K": 1.31, "400 K": 1.48, "500 K": 1.58, "600 K": 1.64}, "notes_on_the_results": {"cautions": ["In this cell, halving or doubling the Gaussian changes the value at 100 K by 13%."]}}, "dielectric_response": {"method": "Perturbation theory in r²SCAN+rVV10 by our DFT code, on a shifted 2×2×2 mesh, with the ions' part from the harmonic modes at Γ. One soft mode can dominate that part in a cell.", "known_error": "These weren't themselves checked against measurements. In 356 oxide cells both constants were a median 2% above those of a method in VASP, whose static constant erred by about 25% against measured oxides. That one was 1.6 to 1.8 times too high for five of nine films with much La or Zr, and only 0.4 to 0.6 of the four highest measured constants, those of Nb₂O₅, SrTa₂O₆, LaLuO₃ and a bismuth borate.", "electronic_dielectric_constant": 3.31, "static_dielectric_constant": 7.9, "mean_born_charges_e": {"Al": 2.8, "N": -2.27, "O": -1.92, "Si": 3.18}}, "run_times": ["r²SCAN+rVV10 relaxation, perturbation theory with a field and Allen–Feldman sums in our DFT code (103 atoms): 354 s on 16 vCPUs (AMD EPYC)."]}